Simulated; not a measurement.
{"formula": "Na2MnGeBr6", "space_group": "R3", "property": "band gap", "method": {"name": "HSE06, without phonons or spin–orbit coupling", "program": "dft", "known_error": "We have no test on such magnets, and in our tests on 44 magnetic insulators of 3d metals HSE06 missed the measured gap by 0.7 eV on average."}, "notes": ["Whether the gap is direct is judged in the zone of the magnetic cell, which is twice as large as the crystal's primitive cell and folds its bands.", "Excitations within a partly filled d shell can absorb light far below this gap.", "The remaining notes are on the crystal's structure and ground state.", "r²SCAN+U+rVV10 can choose the wrong magnetic order, or give one to a crystal that really has none."], "values": {"band_gap_eV": 3.63, "gap_type": "indirect", "least_direct_gap_eV": 3.7, "sizes_of_the_largest_moments_within_atomic_spheres_μB": {"Mn": 4.54}}, "structure": {"cell": {"a": 7.108, "c": 19.017}, "sites": [["Na", "3a", 0, 0, 0], ["Na", "3a", 0, 0, 0.4957], ["Mn", "3a", 0, 0, 0.6951], ["Ge", "3a", 0, 0, 0.1967], ["Br", "9b", 0.0008, 0.3679, 0.434], ["Br", "9b", 0.0439, 0.6957, 0.2708]], "relaxed_in": "r²SCAN+U+rVV10 (U = 1.7 eV on Mn)", "starting_structure": "a calculated one from the Alexandria database"}, "ground_state": {"method": "r²SCAN+U+rVV10", "program": "dft", "energy_above_hull_meV_per_atom": 39, "band_gap_eV": 3.1, "magnetic_order": "antiferromagnetic"}, "run_times": {"this_property": ["HSE06 single point with band energies (20 atoms, 12 k-points, bands at 6 k-points, spin-polarised): 2.0 min on 16 vCPUs (Intel Xeon)."]}}